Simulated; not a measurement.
{"formula": "MnPd5Ga", "space_group": "P4/mmm", "property": "orbital make-up of the electronic states", "method": {"name": "r²SCAN, with Löwdin's projections of the states", "program": "our DFT code", "known_error": "In our tests on 61 crystals, our DFT code and VASP agreed within 0.05 eV on a centre and 1 point on a share nine times in ten, but another choice of orbitals often changes a share by 10 to 60% of itself, and typically moves a centre by 0.1 eV, or by 0.3 for an early metal's d and 0.7 for a metal's p."}, "notes": ["Our DFT code projects the states on free atoms' orbitals, made orthogonal by Löwdin's method, and our own script averages over energy, so counts and shares are approximate.", "A shell's centre is the mean energy of the middle 80% of its filled states, over all its element's atoms, and its marks are the means around their 10% and 90% points. Its count includes its share of the bonds, so a formally empty shell has one too.", "Energies are from the Fermi level, and states are counted down to −12 eV, or −17 for Ga 4s and Ga 4p. A shell may have gaps between its marks, so its centre is a mean and needn't be a level. Weight in a distant band can pull a mark far out, and the centre too.", "Densities of states are of both spins, and are converged to about 5%, except beside narrow peaks and in dips. Those at the Fermi level are averaged over about 0.1 eV, so beside a steep edge they take in its tail.", "The rest of the states lies in shells that aren't named, such as most elements' outer s, or in no orbital, as between the atoms. Most metals' empty p shells aren't projected on, so their neighbours' counts and shares take in part of that weight.", "The remaining notes are on the crystal's structure and ground state.", "r²SCAN can give a metal moments that are too large, or that the real one lacks, and can choose the wrong order."], "structure": {"cell": {"a": 3.984, "c": 6.858}, "sites": [["Mn", "1a", 0, 0, 0], ["Pd", "1c", 0.5, 0.5, 0], ["Pd", "4i", 0, 0.5, 0.2794], ["Ga", "1d", 0.5, 0.5, 0.5]], "relaxed_in": "r²SCAN", "starting_structure": "a calculated one from the Alexandria database"}, "values": {"filled_shells": {"Mn 3d": {"electrons_per_atom": 5.4, "centre_eV": -2.94, "lower_mark_eV": -4.5, "upper_mark_eV": -1.1}, "Pd 4d": {"electrons_per_atom": 9.4, "centre_eV": -2.53, "lower_mark_eV": -4.4, "upper_mark_eV": -0.8}, "Ga 4s": {"electrons_per_atom": 1.2, "centre_eV": -6.9, "lower_mark_eV": -8.2, "upper_mark_eV": -2.0}, "Ga 4p": {"electrons_per_atom": 2.0, "centre_eV": -3.31, "lower_mark_eV": -5.2, "upper_mark_eV": -0.6}}, "states_at_the_fermi_level_per_eV_per_atom": 0.44, "mean_states_per_eV_per_atom_in_ranges_from_the_fermi_level": {"−1.5 to 0 eV": 1.37, "−0.3 to 0 eV": 0.77, "0 to 0.3 eV": 0.31, "0 to 1.5 eV": 0.26}, "shares_at_the_fermi_level_percent": {"Pd 4d": 61, "Ga 4p": 10, "Mn 3d": 8, "Ga 4s": 2, "the rest": 19}, "states_at_the_fermi_level_per_eV_per_atom_of_its_element": {"Mn 3d": 0.23, "Pd 4d": 0.38, "Ga 4s": 0.074, "Ga 4p": 0.31}}, "ground_state": {"method": "r²SCAN", "program": "our DFT code", "energy_above_hull_meV_per_atom": 67, "magnetic_order": "antiferromagnetic"}, "notes_on_the_results": {"notes": ["Within 1.5 eV of the Fermi level the density of states, per eV and atom and averaged over about 0.1 eV, is highest (2.06) at −1.35 eV. Within 1.5 eV of the Fermi level it is lowest (0.15) at the upper end of that range."]}, "run_times": {"this_property": ["Our DFT code, r²SCAN single point with density of states (14 atoms, 243 k-points, 1,445-point k-mesh for the density of states, spin-polarised): 24 s on 16 vCPUs (AMD EPYC)."]}}